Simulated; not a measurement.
{"property": "binding of a point defect to a dislocation", "host": "SiC", "host_structure": "zinc-blende", "dislocation": "30° Shockley partial", "burgers_vector": "1/6⟨112⟩, 1.78 Å long", "line": "⟨110⟩", "glide_plane": "{111}", "core": "C core", "form": "glide set, with its core atoms paired along the line", "defect": "interstitial B", "series": ["Interstitials at the 30° Shockley partial (C core) in 3C-SiC, by defect", "Interstitial B at the dislocations of 3C-SiC, by dislocation"], "definition": "The defect's energy in the perfect crystal less that at its best place found at the core, each over the same cell without it, so that a positive value means attraction. The defect is defined by the atoms added and removed, and may take any shape. The main value has the Fermi level at the middle of each method's own gap, and on each side the charge that HSE06 makes stable there, among those found. The cores' own bands keep their filling.", "cell": "A periodic cell of 576 atoms, 12.3 Å long along the line, has two straight dislocations of opposite sign, joined by a ribbon of intrinsic stacking fault. Each lies 15 Å from the nearest other, and the cell was strained to cancel its mean stress, except along the line. The two cores are chemically unlike. One dislocation takes the defect.", "method": "Plane-wave PAW DFT in our DFT code, at 0 K, with no vibrations or spin–orbit coupling. Every run has a cutoff of 330 eV (the middle of its fade, and below the program's default for many elements) and Gaussian smearing of 0.01 eV. r²SCAN relaxed the structures, at its own lattice. The values in HSE06 and a dielectric-dependent r²SCAN hybrid (15.3% exact exchange, which is 1/ε∞ in r²SCAN) are single points on those. Each supercell's energy follows our DFT code's search for lower electronic states, magnetic ones included. The reference is a perfect supercell of 576 atoms with the same length along the line. Forces are under 0.02 eV/Å, at the k-point (¼, ¼, ¼). Charged cells have Kumagai and Oba's correction, with r²SCAN's static permittivity (a mean of 9.8), and the two cells are aligned by the potential at the atoms farthest from the cores. A charge counts only where our own test finds its carriers bound to the defect, and not spread through the cell or along a core. A carrier that only a hybrid's own relaxation would trap is missed.", "search": "At the core the learned potential PET-MAD made 96 relaxations, from unlike hollows and other places and from random leaps. At each charge of the main search another learned potential relaxed 76 starts. In 112 more in all, the interstitial had changed places with a near atom. DFT relaxed 16 structures: the lowest of those, and at other charges its own lowest and some with a bond opened. The perfect crystal was searched likewise, with 17 in DFT.", "known_errors": "This kind of calculation missed its small check against measurements. In Si, r²SCAN binds neutral O 44% and neutral B 90% more strongly than measured, and neutral Au 53% more weakly, though measurements average over sites. A weaker check of sites, mostly against images of nitride alloys, passed with 9 of 10: in eight cases in GaN, AlN and diamond (four from one experiment) r²SCAN puts the solute on the observed side of the core, as its size alone would, and in GaN it picks the dislocation that gathers more Al, but not the one that gathers more Mg. Binding energies in other hosts, and the charge levels, are unchecked. In 15 repeats, a cell with 1.8 times the atoms changed r²SCAN's binding by 0.025 eV (3%) on average, and by up to 0.08 eV (20%) for a charged dopant in GaAs. In 5, a longer line changed it by 0.016 eV (1%) on average. In 29 random cases, two searches from different seeds, one twice as wide and neither with exchanges of atoms, gave main values within 0.05 eV in 25. For a vacancy and an interstitial in SiC they differed by 0.6 and 0.7 eV (19 and 66%). In 6 cases the energy at some charge differed by over 0.1 eV, so the other charges and the levels are less sure. On 67 bindings in 14 semiconductors, r²SCAN in VASP differed by 0.024 eV (2%) on average, and at most by 0.18 eV (43%), for Cu in InP. That leaves out five in which VASP ended in another spin state, and those in which it gave no value. In 58 tests of r²SCAN, PBEsol and RPBE on small cells, these settings gave forces within 0.5% of those at 600 eV with the default cores.", "charge": {"at_the_core": 1, "in_the_perfect_crystal": 3}, "binding_energy_eV": {"r²SCAN": 5.18, "HSE06": 4.73, "dielectric-dependent r²SCAN hybrid": 5.15}, "agreement": "All find attraction. They span 0.45 eV, or 9% of their mean size.", "by_charge": {"+3": {"r²SCAN at the core": "changes the other dislocation's bonds, probably by passing carriers to it", "r²SCAN in the perfect crystal": "4 C at 1.74–1.75 Å, 0.0 μB"}, "+2": {"r²SCAN at the core": "not calculated", "r²SCAN in the perfect crystal": "3 C + 3 Si at 1.65–2.05 Å, 1.0 μB"}, "+1": {"r²SCAN at the core": "2 C at 1.43 Å, 0.0 μB", "r²SCAN in the perfect crystal": "3 C + 3 Si at 1.69–1.98 Å, 0.0 μB", "binding_eV": {"r²SCAN": 5.55, "HSE06": 5.47}}, "0": {"r²SCAN at the core": "3 C at 1.53–1.78 Å, 1.0 μB, and metastable, as freeing carriers to a band gains 0.15 eV", "r²SCAN in the perfect crystal": "1 C + 1 Si at 1.37–1.78 Å, 1.0 μB, and metastable, as freeing carriers to a band gains 0.29 eV"}, "−1": {"r²SCAN at the core": "2 C + 1 Si at 1.47–1.87 Å, 0.0 μB", "r²SCAN in the perfect crystal": "1 C + 1 Si at 1.38–1.78 Å, 0.0 μB, and metastable, as freeing carriers to a band gains 0.56 eV"}, "−3": {"r²SCAN at the core": "leaves electrons in a band", "r²SCAN in the perfect crystal": "leaves electrons in a band"}}, "charge_levels": {"about": "Transitions between the charges that count, in eV above the perfect crystal's valence edge, so with no shallow, hydrogen-like ones. HSE06 has only the charges that r²SCAN makes stable, or nearly so, in or near its gap, at the core or in the crystal. The core's are given only within the window in which the clean core stays neutral, as judged by the clean array's bands and by opening a bond to trap two carriers.", "r²SCAN": {"crystal's_gap": 1.72, "in_the_perfect_crystal": {"+3/+2": 0.91, "+2/+1": 1.19}, "window": [0.49, 1.72], "at_the_core": "none found", "binding_eV_with_the_Fermi_level_at_the_window's_ends": [4.43, 5.57]}, "HSE06": {"crystal's_gap": 2.23, "in_the_perfect_crystal": {"+3/+2": 1.39, "+2/+1": 1.58}, "window": [0.53, 2.23], "at_the_core": {"+1/−1": 2.15}, "binding_eV_with_the_Fermi_level_at_the_window's_ends": [3.56, 5.63]}}, "by_place": {"about": "r²SCAN's binding at each unlike place that it relaxed, with the charge +1 there and in the perfect crystal.", "columns": ["x from the core's middle (Å)", "y", "the clean site's volume (% over the crystal's)", "nearest atoms", "binding (eV)"], "rows": [[-0.2, -0.5, -1.0, "2 C at 1.43 Å", 5.55], [-0.8, -0.5, 1.6, "3 C at 1.49–1.74 Å", 5.53], [0.4, -0.5, -0.3, "3 C at 1.49–1.78 Å", 5.48], [-1.4, -0.3, 2.3, "2 C at 1.40–1.42 Å", 5.2]]}, "structures_in_r²SCAN": {"about": "Of the main states. Atoms are given in Å from the guest, with z along the line, and at the core y normal to {111}. The crystal's nearest neighbours are 1.89 Å apart. An interstitial's clean site is the six nearest atoms of the clean cell. A Löwdin charge depends on its basis, and suits only a comparison of the two places.", "clean_core": {"period_ang": 6.16, "in_6.16_ang_of_line": {"rings_of_3_4_5_or_7_atoms": {"5": 3}, "atoms_without_their_four_usual_neighbours": {"C bonded to 1 C and 3 Si": 2}}, "shortest_and_longest_bonds_ang": {"Si–C": [1.81, 1.98], "C–C": [1.74, 1.74]}, "least_and_greatest_bond_angle_deg": [89, 128]}, "at_the_core": {"ang_from_the_core's_middle": 0.5, "side": "the extra half-plane's (compressed)", "clean_site's_Voronoi_volume_percent_over_the_crystal's": -1.0, "electron's_potential_energy_at_the_clean_site_over_the_far_atoms'_eV": -0.13, "nearest_atoms": "2 C at 1.43 Å", "host_atoms_that_moved_over_0.3_bonds": 0, "Lowdin_charge_e": 0.29, "moment_added_to_the_cell_muB": 0.0, "charge_correction_eV": 0.1, "atoms": ["B 0.00 0.00 0.00", "C -0.01 0.00 1.43", "C -0.03 0.02 -1.43", "Si 1.70 0.80 1.30", "Si -1.72 0.81 -1.29", "Si -0.03 -1.88 -1.56", "Si -0.02 -1.88 1.57", "C 2.54 0.14 -0.27", "C -2.56 0.15 0.28", "Si 1.63 0.78 -1.86", "C 0.86 -2.45 -0.02", "Si -1.65 0.79 1.87", "C 1.41 2.63 0.95", "Si 2.61 -1.76 -0.16", "C -1.41 2.66 -0.96", "Si -2.65 -1.76 0.17", "C -1.79 -2.41 -1.41", "Si 0.44 3.24 -0.69"]}, "in_the_perfect_crystal": {"nearest_atoms": "4 C at 1.74–1.75 Å", "host_atoms_that_moved_over_0.3_bonds": 0, "Lowdin_charge_e": 0.2, "moment_added_to_the_cell_muB": 0.0, "charge_correction_eV": 0.86, "atoms": ["B 0.00 0.00 0.00", "C 1.64 0.58 0.00", "C 0.00 -1.74 0.00", "C -0.83 0.58 1.42", "C -0.83 0.58 -1.43", "Si 1.88 -1.33 0.00", "Si 0.94 1.33 1.63", "Si -0.95 -1.33 1.63", "Si 0.94 1.33 -1.63", "Si -0.95 -1.33 -1.63", "Si -1.89 1.33 0.00"]}}, "run_times": ["r²SCAN relaxation of the host alone in the dipole's cell, with a search for lower electronic states, in our DFT code (576 atoms): 290 s on 16 vCPUs (AMD EPYC).", "a search of a defect's sites and shapes, with the learned potential PET-MAD, 2 runs (576 atoms): 514 to 541 s each on 16 vCPUs (AMD EPYC).", "r²SCAN relaxation of the defect in the dipole's cell, with a search for lower electronic states, in our DFT code, 16 runs (577 atoms): 19 to 62 s each on one H100.", "relaxations with a learned potential, and not DFT, 17 runs (577 atoms): 9 to 31 s each on one shared H100.", "r²SCAN relaxation of the host after the guest has left, in the dipole's cell, with a search for lower electronic states, in our DFT code, 3 runs (576 atoms): 23 to 24 s each on one H100.", "HSE06 single point of the defect in the dipole's cell, with a search for lower electronic states, in our DFT code, 2 runs (577 atoms): 30 to 31 s each on one H100.", "HSE06 single point of the host alone in the dipole's cell, with a search for lower electronic states, in our DFT code (576 atoms): 27 s on one H200.", "r²SCAN relaxation of carriers that the clean core traps, in the dipole's cell, with a search for lower electronic states, in our DFT code, 2 runs (576 atoms): 24 to 25 s each on one H100.", "HSE06 single point of carriers that the clean core traps, in the dipole's cell, with a search for lower electronic states, in our DFT code (576 atoms): 36 s on one H100.", "dielectric-dependent r²SCAN hybrid single point of the defect in the dipole's cell, with a search for lower electronic states, in our DFT code (577 atoms): 39 s on one H100.", "dielectric-dependent r²SCAN hybrid single point of the host alone in the dipole's cell, with a search for lower electronic states, in our DFT code (576 atoms): 38 s on one H200.", "r²SCAN relaxation of the host alone in the perfect supercell, with a search for lower electronic states, in our DFT code (576 atoms): 245 s on 16 vCPUs (AMD EPYC).", "r²SCAN relaxation of the defect in the perfect supercell, with a search for lower electronic states, in our DFT code, 17 runs (577 atoms): 18 to 35 s each on one H100.", "HSE06 single point of the defect in the perfect supercell, with a search for lower electronic states, in our DFT code, 5 runs (577 atoms): 29 to 53 s each on one H100.", "HSE06 single point of the host alone in the perfect supercell, with a search for lower electronic states, in our DFT code (576 atoms): 29 s on one H200.", "dielectric-dependent r²SCAN hybrid single point of the defect in the perfect supercell, with a search for lower electronic states, in our DFT code (577 atoms): 39 s on one H100.", "dielectric-dependent r²SCAN hybrid single point of the host alone in the perfect supercell, with a search for lower electronic states, in our DFT code (576 atoms): 36 s on one H200."]}